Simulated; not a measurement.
{"formula": "K3Ag2PdCl9", "space_group": "P-3m1", "property": "optical response and colour of a metal", "method": {"name": "r²SCAN+rVV10", "program": "dft", "known_error": "In our tests on 21 metals, its reflectance near 633 nm missed the measured one by 4 percentage points in the median, but by 19 to 28 in copper, TiN and AuAl₂, and in an earlier test by 38 in VN."}, "notes": ["The spectrum is that of independent particles, without local fields or spin–orbit coupling. The free electrons' damping isn't calculated, but taken as 0.1 eV. The transitions between bands are smeared by 0.1 eV, and their lifetimes, which would smooth peaks and dips, are left out.", "A reflectance is a flat surface's at normal incidence, and the colour is that of its mirror reflection in daylight. They and ε are means over polarisations. The film is free-standing and has that mean ε, and the sunlight is AM1.5G. The sphere is far smaller than the wavelength, and a value for a range is a mean over photon energy.", "The remaining notes are on the crystal's structure and ground state.", "r²SCAN+rVV10 puts Cu's and Ag's filled d levels too high, so such a compound's gap is typically 1 to 2 eV too narrow, and can close."], "caution": "Some of these results are doubtful; see the notes after them.", "structure": {"cell": {"a": 7.079, "c": 8.606}, "sites": [["K", "1a", 0, 0, 0], ["K", "2d", "1/3", "2/3", 0.3106], ["Ag", "2d", "1/3", "2/3", 0.8258], ["Pd", "1b", 0, 0, 0.5], ["Cl", "3e", 0.5, 0, 0], ["Cl", "6i", 0.1598, 0.8402, 0.659]], "relaxed_in": "r²SCAN+rVV10", "starting_structure": "a calculated one from the Alexandria database"}, "values": {"unscreened_plasma_energy_of_free_electrons_eV": null, "polarisation_of_plasmon_and_onset": "none, as they are those of the mean ε", "lowest_plasmon_eV": null, "interband_onset_eV": null, "reflectance_percent": {"450 nm": 13, "550 nm": 33, "633 nm": 41, "650 nm": 43}, "permittivity_at_633_nm": {"ε1": -1.7, "ε2": 3.2}, "interband_ε2": {"0.5 eV": 18, "0.75 eV": 25, "1 eV": 19, "1.25 eV": 8.0, "1.5 eV": 5.9, "2 eV": 3.0, "3 eV": 0.87, "5 eV": 0.48}, "plasmonic_quality_−ε1/ε2_at_633_nm": 0.54, "colour_CIELAB": {"L*": 64, "a*": 2, "b*": 32, "C*": 32}, "sunlight_absorbed_by_an_opaque_piece_percent": 59, "daylight_through_a_10_nm_film_percent": 78, "width_of_hyperbolic_range_eV": 0.0, "absorption_of_a_small_sphere_in_water_um2_per_um3": {"400 to 700 nm": 35, "700 to 1350 nm": 20}, "mean_interband_ε2_from_800_to_2500_nm": 16}, "ground_state": {"method": "r²SCAN+rVV10", "program": "dft", "energy_above_hull_meV_per_atom": 6, "magnetic_order": "none"}, "notes_on_the_results": {"notes": ["In this method it is a semimetal, whose few free carriers depend on how the Fermi level is smeared. Their plasma energy comes out about 1.4 eV (1.4 across c and 1.5 along c), which is too rough to count as a value, and the plasmon gets none either.", "Up to 8 eV, the mean ε₂ of the transitions between bands has local peaks of 26 at 0.8 eV and 1.6 at 5.9 eV. It is already over 1 at 0.3 eV, the lowest energy that is looked at, so no onset is given. But it falls under 1 higher up. Counting only energies below 5 eV, it stays there longest from 2.96 eV, and that stretch ends at 5.52 eV.", "At 633 nm, by axis, ε is −1.1 + 3.4i across c and −3.0 + 2.7i along c. Depending on the polarisation, it reflects 34% across c and 55% along c, a contrast of 21 points.", "Between 0.5 and 5 eV, a small sphere of it in water absorbs with its most prominent peak at 2.02 eV, where its cross-section for each volume is 53 μm² per μm³ and ε is −2.5 + 2.4i for the polarisation that absorbs most. The sphere's plasmon needs ε₁ near −3.5 and a small ε₂.", "From 2.57 eV to 2.94 eV, ε₁ is negative for one polarisation and positive for another. But to count as hyperbolic it has to be larger in size than ε₂ in both, and no such range is 0.05 eV wide. Within that stretch it comes nearest at 2.66 eV, where ε is 0.30 + 1.2i across c and −0.33 + 1.3i along c."]}, "run_times": {"this_property": ["r²SCAN+rVV10 single point with independent-particle optics (15 atoms, 144 k-points, 183 bands, k·p interpolation between the k-points): 2.8 min on 4 vCPUs (Intel Xeon)."]}}